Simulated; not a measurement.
{"formula": "TiCoRuGa", "space_group": "F-43m", "property": "Mössbauer parameters", "of": {"nucleus": "99Ru"}, "method": {"name": "r²SCAN", "program": "dft", "known_error": "In our tests its isomer shifts missed 11 measured ones by 0.06 mm/s on average, of a range of 1.9."}, "notes": ["The parameters are for atoms at rest. Velocities are for the γ ray of 89.4 keV.", "The isomer shift is against Ru metal, from the density at the nucleus by a straight line that is fitted to the measured shifts of 11 sites. Four of those are complex ions, which we calculated in salts of our own choice."], "caution": "The crystal's structure or ground state is in some doubt; see the notes after the results.", "structure": {"cell": {"a": 5.921}, "sites": [["Ti", "4a", 0, 0, 0], ["Co", "4c", 0.25, 0.25, 0.25], ["Ru", "4d", 0.75, 0.75, 0.75], ["Ga", "4b", 0.5, 0.5, 0.5]], "relaxed_in": "r²SCAN", "starting_structure": "a calculated one, made by putting other elements into a structure from the Materials Project or the Crystallography Open Database and relaxing it with the learned potential PET-OMat"}, "values": {"sites": {"Ru": {"isomer_shift_mm_per_s": -0.28, "quadrupole_coupling_mm_per_s": 0}}}, "ground_state": {"method": "r²SCAN", "program": "dft", "energy_above_hull_meV_per_atom": 0, "magnetic_order": "none"}, "notes_on_the_results": {"notes": ["By Löwdin's projections, Ru's d orbitals hold 7.53 electrons. These counts move charge from anions to cations, so they compare only between sites with like neighbours, and to about 0.03 electron.", "The remaining notes are on the crystal's structure and ground state.", "The ground state's bands, in r²SCAN, touch or overlap only slightly, and that functional can close a real gap."]}, "run_times": {"this_property": ["r²SCAN single point with electric field gradients, 2 runs (4 atoms): 17 s (20×20×20 k-mesh) and 38 s (27×27×27 k-mesh) on 4 vCPUs (AMD EPYC).", "r²SCAN single point (4 atoms, 16×16×16 k-mesh): 15 s on 4 vCPUs (AMD EPYC).", "Together these used 4.7 vCPU-minutes."]}}